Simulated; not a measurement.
{"material": "A free film of monoclinic (P2₁/c) HfO2 with (-111) faces, 6 layers of cations thick, at its crystal's own lattice, bare", "series": ["A free film of monoclinic (P2₁/c) HfO2 with (-111) faces, at its crystal's own lattice, bare. What changes is the thickness.", "A free film of a compound in the phase monoclinic (P2₁/c) with (-111) faces, 6 layers of cations thick, at its crystal's own lattice, bare. What changes is the compound.", "A free film of monoclinic (P2₁/c) HfO2 with (-111) faces, 6 layers of cations thick, at its crystal's own lattice, with both faces ended alike. What changes is the ending.", "A free film of monoclinic (P2₁/c) HfO2 with (-111) faces, 6 layers of cations thick, at its crystal's own lattice, bare. What changes is the cell, in which a larger one allows more reconstructions.", "A free film of HfO2 with faces that come from the fluorite cube's {111}, 6 layers of cations thick, at its crystal's own lattice, bare. What changes is the phase and its face."], "method": "Plane-wave PAW DFT in VASP 6.6.1, with static nuclei and a 600 eV cutoff, on a neutral periodic film of Hf24O48 with 14 Å of vacuum and a dipole correction. It was cut from the crystal's r²SCAN+rVV10 structure (indexed on a cell of 5.087, 5.183 and 5.249 Å at 90.0°, 99.3° and 90.0°), with a face of 6.693 × 7.262 Å at 63.7°. Energies are on a 1×2 k-mesh that is shifted off Γ. Levels are on a 2×2 one with Γ, which can miss a band's edge, and so are HSE06's energies, as differences from r²SCAN+rVV10's. One-shot HSE06 is HSE06's energy and levels on r²SCAN+rVV10's orbitals, without self-consistency. There is no vibrational energy, substrate or electrode. The learned potential PET-MAD, with an electrostatic term of ours, relaxed 255 arrangements of a face on 1 cut between the layers of cations, with the inside held, and then 10 whole films. It also relaxed 3 starts made from the forms that like films take at another thickness or strain, in a smaller cell or in a like compound. With steps from PET-MAD, r²SCAN+rVV10 relaxed 1 structure. No larger cell was searched, and no other phase unless this film or a like one fell into it. Every atom was free, with no symmetry. The other functionals' values are single points on that structure and on its crystal's. By our own marks, a film keeps its phase if at most a twentieth of its middle layers' bonds break, as few are new, and as vectors they lie within 0.42 Å of the crystal's on average. A bond that moves by over 1.2 Å counts as broken.", "known_errors": ["r²SCAN+rVV10's bare surface energies, as means over Wulff shapes, against 17 measured on oxides, nearly all by calorimetry on powders: 28% off on average (our mark is 25%), and 7 are too large in size; the changes between them are 79% off (mark 50%), and 37 of 49 go the right way. This missed our marks. The measurements disagree too: monoclinic ZrO2 has 3.45 J/m² by its heat of solution (Radha et al., 2009), and 1.93 by that of adsorbing water (Drazin and Castro, 2015).", "r²SCAN+rVV10's shifts of the outer atoms, against 18 from diffraction on TiO2, Al2O3, MgO and ZnO: 64% off on average (our mark is 40%), and 12 are too large in size; 16 of 18 have the right sign. This missed our marks.", "The crystals' ionisation energies in HSE06, one-shot or self-consistent, against 9 from photoemission on oxides and GaN: 7% off on average (our mark is 10%), and 3 are too large in size; the changes between them are 71% off (mark 50%), and 24 of 27 go the right way. This missed our marks.", "A search with twice the effort, from another seed, found a lower form, by over 0.02 J/m², in 0 of 40 bare films that keep their phase. The largest gain was 0.00 J/m², or 0% of their mean surface energy.", "The records give the forms so found, but a film with no such start may have missed as much.", "In PBEsol, Quantum ESPRESSO's energies for each area differ from VASP's by 1.1% on average, in 82 of our bare films.", "On average over the 348 of our bare HfO2 films that had both, one-shot HSE06 differs from self-consistent HSE06 by 0.3% in the energy for each area, +0.05 eV (+0.6%) in the ionisation energy and +0.13 eV (+2.5%) in the gap.", "Another code, our DFT code, with its own PAW files, puts the polar, antipolar and tetragonal crystals' r²SCAN+rVV10 energies over the monoclinic's within 2.1 meV per cation of VASP's, and within 3.5%."], "thickness_at_the_crystal's_density_nm": 1.88, "r²SCAN+rVV10_phase": "Of the 78 bonds that its middle has as cut, it has broken 0, and it has made 0 new. As vectors they lie 0.02 Å from the crystal's. The coordination there is 6.8. So it keeps its phase.", "energies": {"about": "The film's energy over that of its crystal, for the area of its two faces, so it's their mean.", "surface_energy_J_per_m2": {"r²SCAN+rVV10": 1.504, "r²SCAN": 1.262, "PBEsol": 1.178, "LDA": 1.395, "one-shot HSE06": 1.13, "spread_as_percent_of_the_main_value": 25}, "the_compound's_usual_phase": "monoclinic (P2₁/c)", "the_film's_energy_over_that_phase's_crystal_meV_per_cation": {"r²SCAN+rVV10": 340.8, "r²SCAN": 286.0, "PBEsol": 266.8, "LDA": 316.0, "one-shot HSE06": 256.0}}, "r²SCAN+rVV10_stress": {"about": "The film's stress beyond its crystal's, as the mean of its two faces. It's positive where a face would shrink, and x is along the cell's first axis.", "surface_stress_N_per_m": {"xx": 3.92, "yy": 2.38, "xy": 0.09}}, "levels_eV": {"the_top's_vacuum_over_the_bottom's": {"r²SCAN+rVV10": 0.0, "r²SCAN": 0.0, "PBEsol": 0.0, "LDA": 0.0}, "about_the_edges": "Against the vacuum beside each face. The film's own edges are its last filled and first empty levels, wherever in the film they lie. The crystal's edges are those of the bulk, placed by the mean potential at the middle layers' cations, so they leave out surface states and confinement.", "the_film's_own_edges": {"r²SCAN+rVV10": {"top": {"ionisation_energy": 6.85, "electron_affinity": 2.66}, "bottom": {"ionisation_energy": 6.85, "electron_affinity": 2.66}, "gap": 4.19}, "one-shot HSE06": {"top": {"ionisation_energy": 7.6, "electron_affinity": 2.2}, "bottom": {"ionisation_energy": 7.6, "electron_affinity": 2.19}, "gap": 5.41}}, "the_crystal's_edges": {"r²SCAN+rVV10": {"top": {"ionisation_energy": 7.29, "electron_affinity": 2.73}, "bottom": {"ionisation_energy": 7.29, "electron_affinity": 2.73}, "gap": 4.56}, "one-shot HSE06": {"top": {"ionisation_energy": 8.02, "electron_affinity": 2.27}, "bottom": {"ionisation_energy": 8.02, "electron_affinity": 2.27}, "gap": 5.75}}}, "r²SCAN+rVV10_structure": {"about": "Coordinations are Hoppe's effective ones, with their weighted bond lengths. An anion's charge is Bader's, with its hydrogens'. A face's anions are those down to 1.2 Å under its outer layer of cations.", "space_group_within_0.05_A": "P-1", "its_cut_leaves_two_like_faces": true, "the_crystal": {"coordination": 6.8, "bond_A": 2.125, "bader_charge_e": 2.65, "anions": ["4 O on 3 cations at 2.08 Å, -1.30 e", "4 O on 4 cations at 2.19 Å, -1.35 e"]}, "layers_of_cations_from_the_top": {"coordination": [5.8, 6.8, 6.8, 6.8, 6.8, 5.8], "bond_A": [2.106, 2.125, 2.124, 2.124, 2.125, 2.106], "bader_charge_e": [2.62, 2.66, 2.65, 2.66, 2.66, 2.62]}, "spacings_between_them_A": [3.149, 3.137, 3.137, 3.137, 3.149], "their_changes_from_the_crystal's_percent": [0.4, 0.1, 0.1, 0.1, 0.4], "each_face's_anions_and_any_foreign_ones_inside": {"top": ["1 O on 2 cations at 1.97 Å, -1.21 e", "4 O on 3 cations at 2.13 Å, -1.33 e", "2 O on 4 cations at 2.18 Å, -1.35 e"], "bottom": ["1 O on 2 cations at 1.97 Å, -1.21 e", "4 O on 3 cations at 2.13 Å, -1.33 e", "2 O on 4 cations at 2.18 Å, -1.35 e"]}, "cell_A": [[6.693, 0.0, 0.0], [3.221, 6.509, 0.0], [0.0, 0.0, 32.2]], "fractional_positions": {"O": "0.4752 0.8490 0.7822; 0.8537 0.9798 0.7686; 0.3873 0.4937 0.7649; 0.0872 0.1601 0.7543; 0.8194 0.5224 0.7453; 0.4963 0.1661 0.7220; 0.0505 0.6920 0.7154; 0.4013 0.8236 0.7047; 0.7933 0.2312 0.6854; 0.1514 0.3438 0.6736; 0.7056 0.8701 0.6664; 0.3921 0.5166 0.6531; 0.1131 0.8945 0.6387; 0.7988 0.5385 0.6260; 0.3545 0.0672 0.6191; 0.7158 0.1877 0.6079; 0.0993 0.5874 0.5873; 0.4554 0.7136 0.5757; 0.0142 0.2382 0.5687; 0.6969 0.8859 0.5561; 0.4200 0.2600 0.5414; 0.1029 0.9072 0.5284; 0.6614 0.4325 0.5219; 0.0165 0.5584 0.5103; 0.4053 0.9538 0.4897; 0.7604 0.0796 0.4781; 0.3189 0.6049 0.4716; 0.0018 0.2521 0.4586; 0.7249 0.6262 0.4439; 0.4077 0.2739 0.4313; 0.9664 0.7985 0.4243; 0.3226 0.9246 0.4128; 0.7060 0.3245 0.3921; 0.0674 0.4450 0.3809; 0.6230 0.9737 0.3740; 0.3088 0.6177 0.3613; 0.0296 0.9957 0.3470; 0.7162 0.6421 0.3336; 0.2705 0.1684 0.3264; 0.6286 0.2811 0.3146; 0.0205 0.6886 0.2953; 0.3713 0.8203 0.2846; 0.9255 0.3462 0.2780; 0.6024 0.9899 0.2547; 0.3347 0.3522 0.2457; 0.0345 0.0187 0.2351; 0.5682 0.5324 0.2314; 0.9467 0.6633 0.2178", "Hf": "0.2193 0.8355 0.7546; 0.7332 0.2786 0.7462; 0.6823 0.8381 0.7377; 0.1726 0.3874 0.7372; 0.5150 0.2026 0.6567; 0.0330 0.6589 0.6496; 0.4702 0.7560 0.6434; 0.9957 0.2047 0.6349; 0.8173 0.5743 0.5596; 0.3423 0.0210 0.5512; 0.7753 0.1241 0.5458; 0.2991 0.5721 0.5383; 0.1227 0.9400 0.4618; 0.6465 0.3880 0.4542; 0.0796 0.4910 0.4488; 0.6045 0.9378 0.4404; 0.4262 0.3075 0.3651; 0.9516 0.7562 0.3566; 0.3887 0.8533 0.3504; 0.9068 0.3097 0.3433; 0.2493 0.1249 0.2628; 0.7395 0.6742 0.2623; 0.6886 0.2337 0.2538; 0.2026 0.6768 0.2454"}}, "run_times": ["a crystal's r²SCAN+rVV10 relaxation in VASP, with steps from PET-MAD (12 atoms): 473 s on 16 vCPUs (AMD EPYC).", "a search of the faces with the learned potential PET-MAD, 2 runs (72 atoms): 205 to 261 s each on 16 vCPUs (AMD EPYC).", "a film's r²SCAN+rVV10 relaxation in VASP, with steps from PET-MAD (72 atoms): 1,183 s on 16 vCPUs (AMD EPYC).", "relaxations with the learned potential PET-MAD (72 atoms): 61 s on 8 vCPUs (AMD EPYC).", "a film's single points in VASP, in r²SCAN+rVV10, r²SCAN, PBEsol and the LDA, with Bader's charges by critic2 (72 atoms): 1,291 s on 16 vCPUs (AMD EPYC).", "a film's one-shot HSE06 single point in VASP, after one in r²SCAN+rVV10 (72 atoms): 1,144 s on 32 vCPUs (AMD EPYC).", "a crystal's single points in VASP, in r²SCAN+rVV10, r²SCAN, PBEsol and the LDA, with Bader's charges by critic2 (12 atoms): 213 s on 8 vCPUs (AMD EPYC).", "a crystal's one-shot HSE06 single point in VASP, after one in r²SCAN+rVV10, 2 runs (12 atoms): 135 to 283 s each on 8 vCPUs (AMD EPYC).", "a crystal's single points in VASP, in r²SCAN+rVV10, r²SCAN, PBEsol and the LDA, with Bader's charges by critic2 (12 atoms): 176 s on 16 vCPUs (AMD EPYC)."]}